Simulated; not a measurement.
{"what": "Modifying a surface, as before an etch: H replaced by Br, on Si(100)-(2×1), with one H on each dimer atom", "coverage": "4 exchanges in the cell, which is 3.4 per nm², or 1/2 for each (1×1) cell of the unreconstructed face", "series": "The coverage changes, through 1, 2, 4, 6 and 8 in the cell.", "method": "Plane-wave PAW DFT in our DFT code, with a smooth cutoff centred on 570 eV, a Γ-centred 3×3 mesh, a dipole correction, and Gaussian smearing of 0.02 eV, extrapolated to zero. Slabs and gases were relaxed in r²SCAN+rVV10. RPBE, rev-vdW-DF2 and HSE06 are single points on the r²SCAN+rVV10 structures and lattice, and of those only rev-vdW-DF2 has dispersion. The cell keeps the untreated lattice, so a modified layer can be strained. Energies have no zero-point, thermal or spin–orbit terms, and none is a barrier. Each slab's energy had a search for lower electronic states, spin-polarised ones included (a lighter one in HSE06). Each gas is the lowest of a few shapes, in each functional's own lowest spin, which needn't be the measured ground state.", "starting_surface": "H₂₄Si₅₆, over 118.2 Å². The slab was cut from the bulk crystal, with 7 atomic layers and an H-capped back. The lowest 2 layers and their H are held. This is the flat monohydride, whereas a wafer that was last cleaned in HF is rougher and richer in H.", "search": "Basin hopping with short anneals, on the learned potentials PET-MAD-XS and PET-MAD-S (1.6), which have no spin, tried 5,973 structures, with the added atoms on the surface, in its bonds and beneath it. The lowest structures on like materials, from other starting surfaces and with other added elements were also tried here, first on a learned potential. The surface's own atoms could move, but none was added or lost beyond the exchange, which fixes only the net composition. A structure didn't count if a molecule had come off (but for a hydride that hydrogen bonds hold), if two like added atoms had bonded, if one lay among the held atoms, or if it stood over 6 Å above the starting top. DFT calculated 6 of them and relaxed 6, with PET-MAD-S choosing the optimiser's steps. The lowest in this cell needn't be the real surface's form, nor one that it can reach.", "known_errors": "This kind's check against measurements passed for structures, and missed for energies and levels. In r²SCAN+rVV10, 25 bond lengths of adatoms on metals, Si and Ge were off by a mean 1.3% (0.03 Å), and the commonest site was right in all 30 layers, though for I on Ni(100) the lowest structure was a rebuilt one, and not the measured overlayer. It overbound H, O, Cl and I on metals by a mean 12% of the bond to the free atom (0.41 eV in 14 cases, against a mark of 8%), and by 28% in the four with a halogen. On those 14, rev-vdW-DF2 erred by 12% and RPBE by 5%. They take the lowest calculated coverage, which can be below the measured one. In r²SCAN+rVV10, eight changes of a work function, ionisation energy or electron affinity were off by a mean 38% (0.51 eV, against a mark of 25%), and 11 of 12 measured signs were right. The largest error was 87% (2.6 eV), for O on diamond, where the search found a rebuilt layer that the real surface needn't have. No binding energy was checked on a semiconductor. Against nine measured enthalpies of reactions among main-group gases, the bare electronic energies were off by a mean 2% (0.16 eV) in r²SCAN+rVV10, 8% in RPBE, 5% in rev-vdW-DF2 and 2% in HSE06. Against four of tungsten's fluorides, which also lack spin–orbit coupling, r²SCAN+rVV10 overbound by a mean 7% (0.9 eV). Removal energies haven't been checked against measurements, and aren't etch rates. They can jump by several eV between coverages, with how well the hole heals. Of about 1,600 whose remaining atoms another calculation also reached, a fifth were over 10% lower with the rest in its lowest known form. RPBE's removal energies can be far below the others'. In one test each on Si, TiN and HfO₂, relaxing the slabs in RPBE at its own volume raised them by 1, 5 and 19% (up to 0.65 eV), which closed under a fifth of that difference. A second search, twice as hard and from another seed, ended over 0.05 eV a cell above or below the first in 3 of 78 plain overlayers, and in 33 of 76 rebuilt layers. Those 33 differed by a median 3% of the mean reaction energy (0.04 eV), and four by over 10%. On the same structures and one k-point, VASP differed from our DFT code by a mean 0.7% in both 173 reaction energies (0.01 eV) and 100 removal energies (0.03 eV).", "lowest_structure_in_r²SCAN+rVV10": "The added atoms lie on the surface, and break none of its back bonds.", "reaction_energies_eV (negative is downhill)": [{"reaction": "H(surface) + HBr(g) → Br(surface) + H₂(g)", "mean_from_the_starting_surface": {"r²SCAN+rVV10": -0.91, "RPBE": -0.68, "rev-vdW-DF2": -0.91, "HSE06": -0.7}, "methods_on_its_sign": "they agree", "mean_from_2_to_4_in_the_cell": {"r²SCAN+rVV10": -0.91, "RPBE": -0.67, "rev-vdW-DF2": -0.91, "HSE06": -0.69}}, {"reaction": "H(surface) + 1/2 Br₂(g) → Br(surface) + 1/2 H₂(g)", "mean_from_the_starting_surface": {"r²SCAN+rVV10": -1.44, "RPBE": -1.16, "rev-vdW-DF2": -1.36, "HSE06": -1.25}, "methods_on_its_sign": "they agree"}], "taking_off_an_atom": {"about": "The energy to take one atom of the surface into the gas, alone or with ligands from within 5 Å. PET-MAD-S ranked up to 12 unlike atoms that have enough within that reach, mostly with only their own and the nearest others, and DFT relaxed what the easiest of those left behind. That had no further search, so each value is an upper bound on its reaction's energy in this cell. A lone atom was taken from a modified site. Bonds and moves are net changes, since a like atom can drop into the hole. Only these products were tried.", "from_this_surface": [{"leaves_as": "SiBr(g)", "its_unpaired_electrons_in_r²SCAN+rVV10": 1, "energy_eV": {"r²SCAN+rVV10": 6.36, "RPBE": 5.29, "rev-vdW-DF2": 5.92, "HSE06": 6.17}, "methods_on_the_sign": "they agree", "bonds_cut": {"Si–Si": 3}, "its_ligands": "It had 1 of its 1 ligand already.", "atoms_tried": 3, "largest_move_of_the_rest_Å": 0.92}, {"leaves_as": "SiBr₂(g)", "its_unpaired_electrons_in_r²SCAN+rVV10": 0, "energy_eV": {"r²SCAN+rVV10": 6.11, "RPBE": 4.72, "rev-vdW-DF2": 5.43, "HSE06": 5.7}, "methods_on_the_sign": "they agree", "bonds_cut": {"Si–Si": 3, "Si–H": 1, "Si–Br": 2}, "net_bonds_gained_by_the_rest": {"Si–H": 1}, "its_ligands": "It had none of its 2 ligands, and took 2 from other atoms.", "atoms_tried": 1, "largest_move_of_the_rest_Å": 1.92}, {"leaves_as": "SiBr₄(g)", "its_unpaired_electrons_in_r²SCAN+rVV10": 0, "energy_eV": {"r²SCAN+rVV10": 7.03, "RPBE": 5.71, "rev-vdW-DF2": 6.72, "HSE06": 6.64}, "methods_on_the_sign": "they agree", "bonds_cut": {"Si–Si": 3, "Si–H": 1, "Si–Br": 4}, "net_bonds_gained_by_the_rest": {"Si–H": 1}, "its_ligands": "It had none of its 4 ligands, and took 4 from other atoms.", "atoms_tried": 1, "largest_move_of_the_rest_Å": 1.93, "with_the_rest_in_its_lowest_known_form": {"about": "Another calculation reached a lower structure of the remaining atoms, from another starting surface on the same held atoms. Getting there from this one may take several hops, which weren't calculated.", "energy_eV": {"r²SCAN+rVV10": 6.51, "RPBE": 4.97, "rev-vdW-DF2": 5.97, "HSE06": 6.1}}}], "from_the_starting_surface": [{"leaves_as": "SiH(g)", "its_unpaired_electrons_in_r²SCAN+rVV10": 1, "energy_eV": {"r²SCAN+rVV10": 6.92, "RPBE": 6.04, "rev-vdW-DF2": 6.48, "HSE06": 6.86}, "methods_on_the_sign": "they agree", "bonds_cut": {"Si–Si": 3}, "its_ligands": "It had 1 of its 1 ligand already.", "atoms_tried": 3, "largest_move_of_the_rest_Å": 1.04, "with_the_rest_in_its_lowest_known_form": {"about": "Another calculation reached a lower structure of the remaining atoms, by taking SiI off the surface with H replaced by I (1 in the cell). Getting there from this one may take several hops, which weren't calculated.", "energy_eV": {"r²SCAN+rVV10": 6.76, "RPBE": 5.9, "rev-vdW-DF2": 6.31, "HSE06": 6.73}}}]}, "the_modified_layer": {"about": "All in r²SCAN+rVV10, as means over each group. For the surface's own atoms, two numbers are the values before and after the modification. Bonds are judged by distance. A back bond joins two of the starting surface's atoms, other than H and terminal groups, and counts as broken once it's 25% longer or another atom has gone into it. ICOHP (more negative for a stronger covalent bond, and not a bond energy) and the bond order ICOBI come from our DFT code's own, still provisional projection, and compare only between bonds of the same elements. Bader's charges are left out where their basins are in doubt. Löwdin's depend on the projection, and show only trends.", "added_atoms": [{"atoms": "4 Br, bonded to 1 Si", "height_over_those_Å": 2.07, "Bader_charge_e": -0.69, "Löwdin_charge_e": -0.18, "Br–Si": {"length_Å": 2.244, "ICOHP_eV": -6.23, "ICOBI": 0.91}}], "lowest_and_highest_added_atom_over_the_starting_top_Å": [0.64, 0.64], "mean_distance_to_the_nearest_like_added_atom_Å": {"Br": 5.23}, "the_surface's_atoms": [{"atoms": "4 Si, bonded to 1 Br of the added atoms", "rise_Å": -0.03, "Bader_charge_e": [0.68, 0.54], "change_of_Löwdin_charge_e": 0.15, "back_bonds_an_atom": {"before": 3.0, "kept": 3.0}, "kept_back_bonds": {"to": "Si", "length_Å": [2.373, 2.373], "ICOHP_eV": [-5.35, -5.33], "ICOBI": [0.934, 0.899]}}], "broken_back_bonds_in_the_cell": 0}, "levels_eV": {"about": "The edges are the highest filled and lowest empty levels on the mesh, from the vacuum over the top face. The whole slab's are often states of its untreated back. They are a thin slab's, which may be surface states, and aren't the bulk's ionisation energy or electron affinity.", "edges": {"r²SCAN+rVV10": {"before": {"whole_slab": [-5.22, -3.77]}, "after": {"whole_slab": [-5.85, -4.46]}}, "HSE06": {"before": {"whole_slab": [-5.46, -3.59]}, "after": {"whole_slab": [-6.14, -4.31]}}}, "rise_of_the_vacuum_level_over_the_held_atoms'_potential": {"r²SCAN+rVV10": 0.65, "RPBE": 0.6, "rev-vdW-DF2": 0.6, "HSE06": 0.7}}, "other_structures": {"others_that_r²SCAN+rVV10_relaxed_to_within_0.01_to_0.2_eV_a_cell": 4, "some_with_other_sites_or_bonds (which needn't be the next lowest)": [{"r²SCAN+rVV10_energy_above_this_one_eV_a_cell": 1.47, "added_atoms": "3 Br bonded to 1 Si; 1 Br bonded to 2 Si. Broken bonds of the surface's own: 1."}]}, "structure": {"about": "Relaxed in r²SCAN+rVV10, in Cartesian Å, and without its 52 deepest atoms.", "cell": [[10.872, 0.0, 0.0], [0.0, 10.872, 0.0], [0.0, 0.0, 30.0]], "added": ["Br 2.61 5.54 12.98", "Br 8.05 0.10 12.98", "Br 2.82 10.77 12.98", "Br 8.26 5.33 12.98"], "others": ["H 5.58 8.01 12.36", "H 0.14 2.58 12.36", "H 10.73 8.30 12.36", "H 5.29 2.86 12.36", "Si 5.94 7.65 10.96", "Si 0.50 2.22 10.96", "Si 4.93 3.22 10.96", "Si 10.37 8.66 10.96", "Si 3.23 4.93 10.91", "Si 8.66 10.36 10.91", "Si 2.21 0.51 10.91", "Si 7.65 5.94 10.91", "Si 4.16 6.73 9.72", "Si 6.86 9.43 9.72", "Si 1.42 4.00 9.72", "Si 9.60 1.29 9.72", "Si 6.71 4.14 9.72", "Si 1.28 9.58 9.72", "Si 4.01 1.44 9.72", "Si 9.45 6.88 9.72", "Si 5.44 0.00 8.48", "Si 2.72 8.15 8.48", "Si 8.15 2.72 8.48", "Si 0.00 5.44 8.48"]}, "run_times": ["r²SCAN+rVV10 relaxation of the starting surface in our DFT code, with other functionals' single points (80 atoms): 309 s on 16 vCPUs (AMD EPYC).", "r²SCAN+rVV10 relaxations of a gas in our DFT code, with other functionals' single points, 7 runs (2 to 5 atoms): 29 to 682 s each on 8 vCPUs (AMD EPYC, Intel Xeon).", "relaxations with the treatment undone, on the learned potential PET-MAD-S (1.6): 106 s on 16 vCPUs (AMD EPYC).", "r²SCAN+rVV10 relaxations of the surfaces that products leave behind, in our DFT code, with other functionals' single points, 2 runs (75 to 78 atoms): 731 to 3,037 s each on 16 vCPUs (AMD EPYC).", "HSE06 single points in our DFT code, from r²SCAN+rVV10's states, 2 runs (80 atoms): 49 to 67 s each on one H200.", "a look for atoms to remove, on the learned potential PET-MAD-S (1.6), 2 runs: 27 to 43 s each on 16 vCPUs (AMD EPYC, AMD EPYC 9755).", "basin hopping on the learned potentials PET-MAD-XS and PET-MAD-S (1.6), 2 runs (80 atoms): 794 to 844 s each on 16 vCPUs (AMD EPYC, Intel Xeon).", "r²SCAN+rVV10 relaxations of a coverage's candidates in our DFT code, with other functionals' single points (80 atoms): 870 s on 16 vCPUs (Intel Xeon).", "relaxations with a learned potential, and not DFT, 2 runs (80 atoms): 1 s each on one shared H100."]}